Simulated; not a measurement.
{"formula": "IrSb3", "space_group": "Im-3", "property": "relaxed structure and ground state", "method": {"name": "PBEsol", "program": "VASP 6.6.1", "in_general": "The crystal is relaxed with density functional theory in VASP, a plane-wave PAW code, using PBEsol, a GGA functional, with spin. DFT starts from a learned potential's guess (PET-MAD or PET-OMat) where that lies near the starting structure, and from the starting structure too where the guess goes far. A few collinear magnetic orders are tried wherever a moment survives, and the relaxation keeps the starting symmetry unless such an order lowers it. All this is at 0 K, for perfectly ordered crystals, without zero-point energy, spin–orbit coupling, a Hubbard U or long-range dispersion forces. VASP gives the energies, forces and stresses, and our own optimiser moves the atoms and the cell, with the stress corrected for the finite cutoff."}, "values": {"volume_Å3_per_atom": 24.96, "density_g_per_cm3": 9.27, "formation_energy_eV_per_atom": -0.334, "band_gap_eV": 0.17, "least_direct_gap_eV": 0.17, "magnetic_order": "none"}, "structure": {"cell": {"a": 9.278}, "sites": [["Ir", "8c", 0.25, 0.25, 0.25], ["Sb", "24g", 0, 0.1539, 0.3399]], "relaxed_in": "PBEsol", "starting_structure": "a measured one from the Crystallography Open Database", "before_relaxation": {"space_group": "Im-3", "cell": {"a": 9.249}, "sites": [["Ir", "8c", 0.25, 0.25, 0.25], ["Sb", "24g", 0, 0.157, 0.343]]}}, "measured": ["Measured at an unlisted temperature: a = 9.249 Å (Kjekshus and Pedersen, Acta Crystallographica 14, 1065, 1961; COD 2310426). The relaxed volume is 0.9% larger. In the measured cell, the relaxed fractional coordinates put every atom within 0.05 Å of its measured place."], "notes_on_the_results": {"notes": ["Relaxed IrSb₃: space group Im-3, 16 atoms in the primitive cell, 24.96 Å³ per atom, 9.27 g/cm³", "Neighbours: Ir has 6 Sb at 2.62 Å [octahedron, angles 85 to 95°]. Sb has 2 Ir at 2.62 Å and 2 Sb at 2.86 and 2.97 Å.", "Formation energy: −0.334 eV per atom, from fcc Ir (space group Fm-3m) and rhombohedral Sb (space group R-3m).", "Magnetism: no moments survive from a start with parallel spins.", "Band gap (PBEsol): 0.17 eV, direct, at Γ."]}, "run_times": {"this_calculation": ["VASP, PBEsol single point, 2 runs (16 atoms): 84 s (4×4×4 k-mesh) and 1.7 min (3×3×3 k-mesh, spin-polarised, light settings) on 32 vCPUs (AMD EPYC).", "The learned potential PET-OMat, finite-difference Hessian to precondition DFT's relaxation (16 atoms): 10 s on 4 vCPUs (AMD EPYC).", "VASP, PBEsol relaxation (16 atoms, 3×3×3 k-mesh, 3 steps): 2.0 min on 32 vCPUs (AMD EPYC).", "VASP, PBEsol single point with band energies (16 atoms, 4×4×4 k-mesh, bands at 29 k-points): 2.6 min on 32 vCPUs (AMD EPYC).", "Together these used 4.1 vCPU-hours."]}}